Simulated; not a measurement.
{"film": "amorphous InGaZnO₄ of low density (4.75 g/cm³)", "defect": "one H in an oxygen vacancy", "method": "Plane-wave PAW DFT in VASP 6.6.1, with the potentials In_d, Ga_d_GW, Zn, O and H, at 450 eV, in a periodic amorphous cell of about 72 metal atoms, made self-consistent at the one k-point (¼, ¼, ¼). Each run begins with a rough one in PBEsol, which in a charged cell gives a BRMIX warning, as it starts from neutral atoms. Every run is a single point at a structure that r²SCAN relaxed in our DFT code, in a cell that a learned potential had quenched. A defect's structure is a minimum from a search about one site. It needn't be the lowest there, nor its charge the stable one. The cell has one defect for about 100 O, and a uniform background cancels any charge. Its O are matched to the perfect film's by the least movement, which also names any vacant site, and a distance from the defect is from the nearest of that site and its H. r²SCAN and LAK are meta-GGAs, and HSE06 is a screened hybrid. A quadrupole coupling, as NMR sees it, is C_Q = eQV_zz/h, where V_zz is the largest principal value in size of the electric field gradient at the nucleus, with the atoms at rest and no spin. η is that tensor's asymmetry, from 0 to 1, and near 1 the sign of C_Q means little. Q is 2.85783 for ²H, −25.58 for ¹⁷O, 772 for ¹¹⁵In, 107 for ⁷¹Ga and 122 for ⁶⁷Zn, in mb (Pyykkö, Mol. Phys. 116, 1328, 2018), the last good to 8%. The cores are frozen, so their polarisation is left out. The atoms described are any H, any hydroxyl's O, the nearest metal to any H on metal and, where electrons are trapped, the nearby metal or pair of metals whose spheres gain most s electrons in r²SCAN. Beside an H, those must also match the metals that hold the electrons in our DFT code. If that leaves no O or no metal, the most changed one is added, which is that within 4 Å whose 1s level the defect moves most, up or down. In, Ga and Zn count as bonded to O within 2.65, 2.35 and 2.5 Å, and to H within 2.45, 2.2 and 2.25, and H to O within 1.3.", "film's_making": "The film is modelled by 8 cubic, periodic and stoichiometric cells of 168 atoms, with no surface and no hydrogen of their own. A learned potential cooled each from a melt, at 10 K/ps from 1,900 to 700 K, in a swollen box that it then released, which left it less dense, with wider voids. r²SCAN relaxed the cells to zero pressure, though a cube keeps a shear stress of about 1 GPa, and aged them: it put a vacancy (neutral, and +2) or a proton at each O, or a hydride beside each metal atom, relaxed, undid that and relaxed again, and kept any form that was over 0.04 eV lower with no O–O or metal–metal bond. A wider search can still find lower ones. A sputtered or ALD film isn't made so, and its structure may differ.", "known_errors": "Against PySCF's r²SCAN with all electrons in 11 small molecules, the gradients at In, Ga and Zn were on average 10 to 12% too small with the usual potentials, and 2 to 4% with semicore ones, which free the next s and p shells. With either they were about 4% too small at O, and 3% too large at H. In four cells of amorphous InGaZnO₄, semicore potentials raised In's by 10%, Ga's by 9% and Zn's by 4%. No value here is corrected for that. In five defects' cells with the usual potentials, a cutoff of 600 eV or four k-points moved an element's in r²SCAN by under 1% on average. No larger cell was tried, and no second code has repeated a film.", "lab_check": "Against seven measured couplings of Zn, Ga and O in crystalline oxides and hydroxides, r²SCAN's median miss was 20%, which misses our bar of 15%, LAK's 20% and HSE06's 18%. r²SCAN's were 20 to 26% too small at three Ga, 43% at the one Zn, and up to 17% too large at three O. With semicore potentials, which we tried afterwards, its median miss was 18%. We found none at In or H, or in a film.", "series": "Quadrupole couplings: single H atoms in oxygen vacancies in amorphous InGaZnO₄ of low density (4.75 g/cm³)", "cell": {"name": "cell 3, site 119", "atoms_with_no_defect": "In24 Ga24 Zn24 O96", "side_Å": 13.65, "film's_density_g/cm³": 4.75}, "charge": "+1", "hydrogen_is": "H on metal", "metals_about_the_vacant_site_in_the_perfect_film": "InZn3", "atoms_within_4_Å_of_the_defect_or_described_below,_by_their_numbers_in_this_cell,_xyz_in_Å": "the vacant site: 0.42 0.10 0.22; H 167: 0.00 0.00 0.00; Zn 69: 0.29 1.19 -1.30; In 8: 1.01 -1.68 -0.09; Zn 55: -0.92 1.25 1.21; O 90: 2.14 1.44 -0.99; O 163: 0.31 1.22 2.63; O 118: 1.30 -1.69 2.04; O 85: -0.97 2.49 -0.50; O 144: -1.28 -2.31 0.73; O 129: 1.25 -1.19 -2.26; O 75: -2.75 0.81 0.81; Zn 59: 3.19 1.49 0.60; Zn 70: 1.79 -0.06 3.06; O 78: 3.12 -1.48 -0.35; O 76: -0.22 1.00 -3.12; Zn 63: -0.60 -2.16 2.50; In 17: 3.13 -0.24 -2.06; Zn 54: -0.27 -0.87 -3.48; O 138: 3.48 0.71 2.25; O 115: 0.52 -3.56 -1.05; In 11: -3.05 2.05 -0.85", "nuclei": [{"nucleus": "²H of atom 167", "is": "an H on metal", "neighbours_(and_how_many_O_each_metal_has)": "Zn at 1.78 Å (3 O), In at 1.97 Å (5 O), Zn at 1.97 Å (3 O); nearest O at 2.72 and 2.74 Å", "C_Q_MHz": {"r²SCAN": -0.038, "LAK": -0.04, "HSE06": -0.04}, "η": {"r²SCAN": 0.81, "LAK": 0.82, "HSE06": 0.8}}, {"nucleus": "¹⁷O of atom 85", "is": "the most changed O within 4 Å", "neighbours_(and_how_many_O_each_metal_has)": "Zn at 1.97 Å (3 O), Zn at 2.11 Å (3 O), In at 2.15 Å (5 O), In at 2.16 Å (5 O)", "from_the_defect_Å": 2.72, "in_the_perfect_film": "Zn at 1.96 Å (4 O), In at 2.11 Å (5 O), In at 2.13 Å (5 O), Zn at 2.32 Å (4 O)", "moved_from_there_Å": 0.04, "in_the_perfect_film_in_r²SCAN": {"C_Q_MHz": 2.28, "η": 0.11}, "C_Q_MHz": {"r²SCAN": 2.43, "LAK": 2.25, "HSE06": 2.63}, "η": {"r²SCAN": 0.61, "LAK": 0.61, "HSE06": 0.58}}, {"nucleus": "⁶⁷Zn of atom 69", "is": "the nearest metal to an H on metal", "neighbours": "O at 1.90, 1.91 and 1.97 Å; H at 1.78 Å; nearest metal Zn at 2.78 Å", "from_the_defect_Å": 1.78, "in_the_perfect_film": "O at 1.90, 1.93, 1.96 and 2.00 Å; nearest metal Zn at 2.89 Å", "moved_from_there_Å": 0.13, "in_the_perfect_film_in_r²SCAN": {"C_Q_MHz": 26.7, "η": 0.34}, "C_Q_MHz": {"r²SCAN": 25.7, "LAK": 25.7, "HSE06": 25.9}, "η": {"r²SCAN": 0.47, "LAK": 0.47, "HSE06": 0.49}}], "other_atoms_within_4_Å": {"columns": "the atom (and its neighbours), its distance from the defect in Å, C_Q in MHz in the perfect film in r²SCAN, the same here in r²SCAN, LAK and HSE06, and η here in r²SCAN", "rows": ["In 8 (5 O and 1 H, was 6 O) 1.91 -201 -122 -120 -131 0.52", "Zn 55 (3 O and 1 H, was 4 O) 1.97 34.8 -34.0 -34.1 -35.7 0.75", "O 90 (In2Zn2) 2.50 1.42 -2.23 -2.18 -2.19 0.28", "O 163 (GaZn2) 2.66 5.29 5.34 4.90 5.55 0.47", "O 118 (In2Zn2) 2.70 2.29 -2.59 -2.48 -2.68 0.86", "O 144 (In2GaZn) 2.74 3.44 3.49 3.21 3.66 0.30", "O 129 (In2Zn2) 2.84 -2.92 -2.46 -2.34 -2.57 0.86", "O 75 (InGaZn) 2.98 4.37 4.56 4.24 4.75 0.68", "Zn 59 (3 O, was 4 O) 3.12 -42.5 46.6 47.3 47.6 0.75", "Zn 70 (4 O) 3.15 11.4 -8.2 -8.4 -8.4 0.65", "O 78 (In2Ga, was In2GaZn) 3.18 3.99 4.60 4.27 4.86 0.32", "O 76 (GaZn2) 3.29 4.75 4.75 4.33 4.95 0.55", "Zn 63 (4 O) 3.36 21.9 -22.3 -22.4 -23.6 0.55", "In 17 (5 O) 3.56 290 242 238 258 0.91", "Zn 54 (4 O) 3.60 38.2 38.4 39.0 38.9 0.40", "O 138 (Zn4) 3.72 2.38 -2.78 -2.65 -2.83 0.40", "O 115 (InGaZn) 3.75 4.24 4.33 4.05 4.51 0.36", "In 11 (5 O) 3.77 -49 -92 -90 -97 0.54"]}, "run_times": ["r²SCAN ground state, with core levels and field gradients, in VASP, 2 runs (168 atoms): 725 to 928 s each on 16 vCPUs (Intel Xeon).", "LAK ground state, with core levels and field gradients, in VASP (168 atoms): 874 s on 16 vCPUs (AMD EPYC).", "HSE06 ground state, with core levels and field gradients, in VASP (168 atoms): 2,009 s on 16 vCPUs (Intel Xeon)."]}